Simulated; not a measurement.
{"formula": "RuInSn2", "space_group": "Cmcm", "property": "Bader charges", "method": {"name": "r²SCAN, with Bader's analysis of the density", "program": "our DFT code", "known_error": "In our tests on over 100 crystals, our DFT code's and VASP's mean charges of an element differed by 0.01 e in the median, and by about 0.3 e at most, in perchlorates, where our DFT code's match a calculation with all the electrons."}, "notes": ["A Bader charge is not an oxidation state: in a salt it's usually smaller, and in an alloy it also counts how the atoms share the space.", "Our own script averages the atoms' charges, and gives any maximum of the density on a bond between two like atoms of a non-metal or metalloid to those atoms.", "Electrons between the atoms, as in an electride, count as an atom's unless the density has a maximum there.", "The values leave out spin–orbit coupling.", "The remaining notes are on the crystal's structure and ground state.", "r²SCAN puts grey tin, the reference for Sn, about 0.1 eV per atom too far below white tin, the metal (against the real difference in Mehl et al., arXiv:2010.07168). So a metal's formation energy can be about 0.1 eV too high for each Sn atom, as our fit to measured intermetallics also finds, with a wide scatter. That changes its energy above the hull only where elemental Sn is a competing phase."], "values": {"mean_charges_e": {"Ru": -0.82, "In": 0.46, "Sn": 0.18}, "mean_basin_volumes_Å3": {"Ru": 20.1, "In": 20.5, "Sn": 21.7}}, "structure": {"cell": {"a": 4.039, "b": 9.761, "c": 8.522}, "sites": [["Ru", "4c", 0, 0.2194, 0.25], ["In", "4c", 0, 0.934, 0.25], ["Sn", "8f", 0, 0.3566, 0.5473]], "relaxed_in": "r²SCAN", "starting_structure": "a calculated one from the Alexandria database"}, "ground_state": {"method": "r²SCAN", "program": "our DFT code", "energy_above_hull_meV_per_atom": 74, "magnetic_order": "none"}, "run_times": {"this_property": ["Our DFT code, r²SCAN single point with Bader charges (8 atoms, 576 k-points): 25 s on 4 vCPUs (AMD EPYC)."]}}